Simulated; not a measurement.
{"formula": "GeTe", "space_group": "Pnma", "property": "infrared spectrum", "method": {"name": "r²SCAN+rVV10, from the harmonic vibrations at Γ and the Born charges, with the response to a field in r²SCAN", "program": "dft", "known_error": "In our tests of r²SCAN on 200 measured infrared and Raman lines of 41 crystals, half of the frequencies were within 1.6% and nine in ten within 7%, soft ones worst, but no intensity was compared with a measurement."}, "notes": ["The lines are at their harmonic, transverse frequencies. Stability away from Γ wasn't calculated. Only some are described one by one, mostly the strongest. Intensities are areas, averaged over directions and for a mole of the formula as it's written. A relative one has the largest as 100, and is null where symmetry forbids the line. Brackets give the direction of the field that is absorbed. Only the main shares of the kinetic energy are given. A line with no motion named may still stretch bonds.", "The values leave out spin–orbit coupling."], "caution": "The crystal's structure or ground state is in some doubt; see the notes after the results.", "values": {"infrared_active_lines": 7, "strongest_line_cm-1": 135, "its_intensity_km_per_mol": 235, "total_intensity_km_per_mol": 421, "highest_polar_longitudinal_frequency_cm-1": 185, "lines": [{"frequency_cm-1": 21, "symmetry": "Ag", "relative_intensity": null, "raman_active": true, "kinetic_energy": "Te 64%, Ge 36%"}, {"frequency_cm-1": 135, "symmetry": "B2u (∥ b)", "relative_intensity": 100, "raman_active": false, "kinetic_energy": "Ge 64%, Te 36%", "motion": "stretches Ge–Te"}, {"frequency_cm-1": 161, "symmetry": "B1u (∥ c)", "relative_intensity": 37, "raman_active": false, "kinetic_energy": "Ge 66%, Te 34%", "motion": "stretches Ge–Te"}, {"frequency_cm-1": 166, "symmetry": "B3u (∥ a)", "relative_intensity": 15, "raman_active": false, "kinetic_energy": "Ge 60%, Te 40%", "motion": "stretches Ge–Te"}, {"frequency_cm-1": 167, "symmetry": "B1u (∥ c)", "relative_intensity": 18, "raman_active": false, "kinetic_energy": "Ge 61%, Te 39%", "motion": "stretches Ge–Te"}, {"frequency_cm-1": 179, "symmetry": "B3u (∥ a)", "relative_intensity": 8, "raman_active": false, "kinetic_energy": "Ge 64%, Te 36%", "motion": "stretches Ge–Te"}, {"frequency_cm-1": 187, "symmetry": "B2g", "relative_intensity": null, "raman_active": true, "kinetic_energy": "Ge 65%, Te 35%", "motion": "stretches Ge–Te"}], "all_absorbing_lines_cm-1": [48, 70, 135, 161, 166, 167, 179], "their_relative_intensities": [0, 1, 100, 37, 15, 18, 8]}, "structure": {"cell": {"a": 11.819, "b": 4.141, "c": 4.633}, "sites": [["Ge", "4c", 0.13, 0.25, 0.0944], ["Te", "4c", 0.358, 0.25, 0.9926]], "relaxed_in": "r²SCAN+rVV10", "starting_structure": "a calculated one from the Materials Project"}, "ground_state": {"method": "r²SCAN+rVV10", "program": "dft", "energy_above_hull_meV_per_atom": 57, "magnetic_order": "none"}, "notes_on_the_results": {"notes": ["By symmetry, the optical modes are 4Ag + 2B1g + 4B2g + 2B3g, seen in Raman spectra alone; 3B1u + B2u + 3B3u, seen in infrared spectra alone; and 2Au, seen in neither.", "The Born charges, as means over directions and each element's atoms, are 2.44 for Ge and −2.44 for Te.", "The remaining notes are on the crystal's structure and ground state.", "Started from a learned potential's guess instead, DFT relaxes the crystal into another form, with space group Pnma and 26.71 Å³ per atom, which is 15 meV per atom lower.", "The crystal lies 57 meV per atom above another structure of this formula, one from Alexandria in space group R-3m.", "Another structure of this formula, one from the Materials Project in space group R3m, lies 32 meV per atom below the crystal.", "In r²SCAN+rVV10, a gap as narrow as this crystal's is often half the real one, or less."]}, "run_times": {"this_property": ["r²SCAN+rVV10 finite-difference Γ-point phonons with their ground state (8 atoms, 168 k-points): 78 s on 16 vCPUs (AMD EPYC).", "r²SCAN DFPT permittivity and Born charges with their ground state (8 atoms, 168 k-points, 1,728-point k-mesh for the field's response in a reduced basis): 3.6 min on 16 vCPUs (AMD EPYC).", "Together these used 78 vCPU-minutes."]}}